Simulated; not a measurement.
{"material": "amorphous SiO₂/largely crystalline HfO₂ with an oxide layer of C", "family": "dipole layers between amorphous silica and largely crystalline hafnia", "design": {"dopant": "C", "codopant": null, "share": 50}, "added_cations_1e14_per_cm2": {"C": 7.26}, "method": "Learned potentials made this structure. NEP89 quenched the two films, and PET-MAD relaxed them, and then, with every mass set to 25 u, melted the middle of the stack at 5000 K, held it at 3200 K for 4.5 ps, cooled it to 1400 K in 9 ps and then to 100 K, and relaxed it. r²SCAN at 500 eV (PAW, Γ point, dipole correction) then relaxed it for up to 12 steps, towards 0.12 eV/Å. Atoms tagged 0 stayed where the potentials put them, and those tagged 2 moved as one body. The undoped stacks' and crystalline oxides' values were calculated beforehand in the DFT code, with the same PAW files. A threshold shift is the vacuum step of a blank, which is the same stack with a layer of HfO₂, less this stack's. In trials with C alone, no chain of bonds joined the silica to the hafnia in 12 of 16 cells. The shift of such a cell is that of two separate faces with the oxide between them, and not of a bonded gate stack. About half of the carbon was free CO₂.", "check_against_measurements": "This method missed its check: for six elements, differences between mean shifts were 0.32 V off, where 0.25 was allowed and predicting no change gives 0.44. That supports a large change's direction, and not its size. The other quantities are unchecked. No measured shift was compared for C.", "limits": "There is no silicon channel, gate metal or fixed charge, and the layer was put at the interface by hand. The potentials have no explicit long-range electrostatics. PET-MAD's energies favour large dipoles more than r²SCAN's do, so it probably exaggerates differences between layers. The slab's free faces can set its gap. The melt's height is fixed by an assumed volume for each oxide, which the added thickness mostly repeats.", "note": "This is one small glass. Its step scatters from glass to glass by 0.6 to 1.2 V, depending on the layer, so only the mean of many is a prediction. A state's shares are as the DFT code divides it among the atoms, and another division would give other shares.", "zero_of_the_shifts": "The blank only adds HfO₂ to HfO₂, which should shift nothing, yet its vacuum step lies 0.26 ± 0.05 V from that of the stack with no layer, for an unknown cause. So the zero of these shifts is unsure by about that much, and those from the blank were mostly more negative than the measured ones.", "r2SCAN": {"vacuum_step_hafnia_less_silica_eV": 1.01, "slab_gap_eV": 3.327, "highest_filled_state_shares": {"Si": 0.0, "O": 0.95, "Hf": 0.05, "C": 0.0}, "lowest_empty_state_shares": {"Si": 0.32, "O": 0.68, "Hf": 0.0, "C": 0.0}, "threshold_shift_V": -2.538, "largest_force_left_eV_per_angstrom": 0.819, "dopants": {"C": {"effective_coordination_number": 2.24, "oxygen_bond_angstrom": 1.202, "share_of_its_oxygens_on_Si": 0.11, "share_of_its_oxygens_on_Hf": 0.28}}, "Si_O_Si_bridges": 47, "oxygens_on_one_Si": 2, "O_O_bonds": 0}, "structure_from_the_learned_potentials": {"cell_angstrom": [10.5, 10.5, 30.0], "elements": "Si O O O O O O O O O Si O Si O O Si Si Si O O O O Si O O O O O Si O O Si O O O Si Si O O O O O O O O Si O Si O O Si Si Si O Si Si Si Si O O Si O O Si O O O Si O O Si O O O Hf Hf Hf O O Hf Hf O O O O Hf O O O Hf O O Hf O O O Hf O O Hf Hf Hf O Hf O O O O Hf O Hf O O O Hf Hf O O O O Hf O Hf O Hf O O O O Hf O O O O O O O Hf O O O O Hf Hf C O O C O O C O O O O C C O C O O O O C O O O C", "tags": "101111111000101100001001001001001111110001001000101111111000110011000111211211111111222211121212121221211221222221112122212122121222112111211222111111111111111111111111", "positions_angstrom": [[6.836, 4.342, 11.406], [1.604, 3.578, 8.444], [8.89, 1.598, 9.573], [3.545, 2.614, 12.565], [7.478, 5.741, 11.868], [8.113, 9.624, 9.555], [7.245, 0.61, 11.51], [6.008, 4.58, 10.009], [5.552, 9.423, 10.347], [5.848, 6.997, 8.806], [1.526, 3.075, 6.91], [8.261, 9.441, 5.179], [8.44, 1.675, 11.143], [1.726, 1.472, 6.845], [9.777, 7.052, 11.71], [0.532, 6.696, 10.766], [8.939, 3.014, 5.826], [4.393, 4.19, 6.852], [9.164, 0.213, 7.302], [5.529, 4.785, 5.794], [3.946, 0.935, 10.447], [5.599, 0.946, 6.008], [9.341, 0.075, 5.685], [0.713, 7.816, 9.613], [7.541, 5.536, 7.364], [2.897, 3.779, 6.247], [9.587, 0.105, 14.862], [0.413, 10.182, 5.423], [8.28, 0.438, 8.623], [2.711, 4.381, 10.678], [4.138, 5.215, 8.085], [7.196, 8.347, 5.812], [0.859, 2.589, 10.684], [7.491, 8.361, 11.704], [0.677, 10.474, 9.971], [0.672, 1.068, 11.17], [1.437, 9.216, 9.269], [5.867, 3.849, 12.588], [1.435, 9.415, 7.663], [3.192, 10.084, 5.775], [8.231, 4.339, 5.122], [9.75, 1.14, 11.963], [5.116, 2.912, 7.548], [6.744, 0.899, 8.338], [8.314, 6.794, 9.614], [7.1, 5.345, 5.804], [7.702, 2.66, 6.849], [7.386, 6.855, 8.308], [2.956, 9.124, 9.83], [7.171, 6.848, 5.124], [1.335, 3.936, 9.967], [5.013, 5.734, 9.37], [3.451, 1.127, 11.986], [7.98, 3.199, 11.35], [4.27, 10.038, 9.609], [8.239, 7.003, 11.234], [7.073, 9.636, 10.813], [1.708, 10.411, 6.406], [7.702, 8.119, 7.341], [9.097, 1.572, 5.034], [4.412, 3.795, 13.226], [3.674, 5.206, 12.978], [4.488, 10.1, 8.004], [6.295, 1.896, 7.146], [0.333, 5.209, 10.115], [1.91, 0.662, 12.149], [5.653, 8.899, 5.829], [4.717, 10.113, 6.395], [10.487, 3.394, 6.336], [5.157, 2.11, 16.485], [3.1, 5.694, 11.544], [4.208, 6.394, 10.61], [4.716, 5.953, 24.966], [1.18, 5.872, 21.275], [5.146, 5.937, 19.665], [6.155, 9.456, 23.439], [10.397, 2.456, 19.723], [6.44, 7.686, 19.371], [3.965, 7.7, 19.29], [7.827, 0.703, 20.802], [2.565, 7.699, 20.829], [3.705, 5.946, 21.096], [6.451, 0.709, 19.368], [6.425, 5.952, 21.3], [2.275, 5.955, 24.915], [0.905, 2.456, 23.434], [9.967, 9.455, 24.966], [5.04, 0.706, 23.148], [3.697, 9.449, 21.103], [5.156, 2.446, 19.667], [6.421, 9.443, 21.296], [10.289, 7.706, 23.151], [2.591, 0.7, 20.816], [5.041, 7.704, 23.153], [7.379, 8.457, 16.314], [10.291, 4.206, 23.15], [10.478, 9.588, 19.566], [2.275, 2.456, 24.907], [10.243, 6.57, 17.452], [8.821, 4.204, 24.543], [6.158, 2.455, 23.444], [7.823, 4.204, 20.799], [9.967, 5.955, 24.966], [7.785, 7.698, 20.826], [4.0, 0.7, 19.293], [5.04, 4.204, 23.152], [2.316, 0.703, 22.952], [8.945, 2.454, 21.142], [0.906, 5.956, 23.44], [2.275, 9.459, 24.913], [3.568, 4.203, 24.54], [7.526, 2.458, 24.922], [7.568, 4.201, 22.959], [1.178, 2.457, 21.298], [2.591, 4.197, 20.816], [10.48, 5.824, 19.563], [7.568, 0.71, 22.959], [1.215, 0.751, 19.311], [7.567, 7.705, 22.958], [4.716, 9.454, 24.963], [3.569, 0.703, 24.538], [6.413, 2.456, 21.286], [6.155, 5.954, 23.442], [6.446, 4.196, 19.356], [3.57, 7.704, 24.541], [7.525, 9.458, 24.913], [3.995, 4.183, 19.295], [2.318, 4.207, 22.954], [1.176, 9.533, 21.277], [8.82, 7.704, 24.542], [9.969, 2.454, 24.963], [10.289, 0.704, 23.148], [1.087, 7.704, 19.501], [1.221, 4.163, 19.303], [4.716, 2.452, 24.966], [9.244, 0.784, 19.265], [3.717, 2.445, 21.107], [5.14, 9.458, 19.668], [7.526, 5.956, 24.915], [8.952, 9.402, 20.934], [8.957, 6.004, 20.935], [2.318, 7.705, 22.957], [0.905, 9.455, 23.438], [8.821, 0.705, 24.542], [2.153, 9.818, 15.171], [9.126, 7.702, 18.976], [5.588, 9.97, 14.7], [5.018, 2.434, 15.349], [10.25, 8.853, 17.473], [1.79, 8.744, 14.956], [10.445, 5.26, 14.555], [2.544, 0.395, 15.379], [9.247, 4.125, 19.269], [5.13, 5.885, 17.289], [1.834, 6.662, 11.739], [6.461, 8.928, 16.814], [9.262, 1.214, 14.796], [5.515, 9.369, 17.344], [4.462, 6.285, 16.418], [5.354, 1.68, 14.228], [4.386, 0.13, 12.949], [1.067, 4.965, 14.619], [8.936, 2.329, 14.739], [5.118, 0.328, 14.032], [3.829, 6.696, 15.556], [4.56, 3.599, 14.893], [9.326, 5.541, 14.47], [9.872, 7.71, 17.843]]}, "structure_after_r2SCAN": {"cell_angstrom": [10.5, 10.5, 30.0], "elements": "Si O O O O O O O O O Si O Si O O Si Si Si O O O O Si O O O O O Si O O Si O O O Si Si O O O O O O O O Si O Si O O Si Si Si O Si Si Si Si O O Si O O Si O O O Si O O Si O O O Hf Hf Hf O O Hf Hf O O O O Hf O O O Hf O O Hf O O O Hf O O Hf Hf Hf O Hf O O O O Hf O Hf O O O Hf Hf O O O O Hf O Hf O Hf O O O O Hf O O O O O O O Hf O O O O Hf Hf C O O C O O C O O O O C C O C O O O O C O O O C", "tags": "101111111000101100001001001001001111110001001000101111111000110011000111211211111111222211121212121221211221222221112122212122121222112111211222111111111111111111111111", "positions_angstrom": [[6.836, 4.303, 11.378], [1.604, 3.578, 8.444], [8.894, 1.58, 9.579], [3.522, 2.501, 12.559], [7.467, 5.705, 11.851], [8.109, 9.612, 9.536], [7.227, 0.577, 11.483], [6.051, 4.551, 9.954], [5.552, 9.372, 10.326], [5.848, 6.997, 8.806], [1.526, 3.075, 6.91], [8.261, 9.441, 5.179], [8.43, 1.642, 11.151], [1.726, 1.472, 6.845], [9.784, 7.006, 11.696], [0.542, 6.625, 10.766], [8.939, 3.014, 5.826], [4.393, 4.19, 6.852], [9.164, 0.213, 7.302], [5.529, 4.785, 5.794], [3.909, 0.862, 10.442], [5.599, 0.946, 6.008], [9.341, 0.075, 5.685], [0.731, 7.721, 9.581], [7.541, 5.536, 7.364], [2.897, 3.779, 6.247], [9.365, -0.034, 15.036], [0.413, 10.182, 5.423], [8.28, 0.438, 8.623], [2.71, 4.306, 10.687], [4.138, 5.215, 8.085], [7.196, 8.347, 5.812], [0.882, 2.481, 10.64], [7.502, 8.331, 11.687], [0.639, 10.365, 9.988], [0.654, 0.98, 11.171], [1.428, 9.141, 9.26], [5.826, 3.776, 12.503], [1.435, 9.415, 7.663], [3.192, 10.084, 5.775], [8.231, 4.339, 5.122], [9.734, 1.091, 11.961], [5.116, 2.912, 7.548], [6.744, 0.899, 8.338], [8.317, 6.779, 9.607], [7.1, 5.345, 5.804], [7.702, 2.66, 6.849], [7.386, 6.855, 8.308], [2.956, 9.044, 9.798], [7.171, 6.848, 5.124], [1.333, 3.864, 9.983], [5.031, 5.711, 9.37], [3.415, 1.011, 11.992], [7.992, 3.172, 11.346], [4.259, 9.982, 9.604], [8.244, 6.968, 11.234], [7.07, 9.599, 10.795], [1.708, 10.411, 6.406], [7.702, 8.119, 7.341], [9.097, 1.572, 5.034], [4.402, 3.679, 13.211], [3.645, 5.092, 13.004], [4.488, 10.1, 8.004], [6.295, 1.896, 7.146], [0.319, 5.123, 10.154], [1.873, 0.558, 12.151], [5.653, 8.899, 5.829], [4.717, 10.113, 6.395], [10.487, 3.394, 6.336], [5.175, 1.875, 16.397], [3.104, 5.608, 11.569], [4.238, 6.302, 10.648], [4.993, 5.225, 24.684], [1.443, 5.147, 20.983], [5.397, 5.219, 19.412], [6.432, 8.728, 23.158], [10.653, 1.723, 19.443], [6.687, 6.966, 19.09], [4.199, 6.981, 19.015], [8.082, -0.023, 20.518], [2.807, 6.976, 20.55], [3.97, 5.229, 20.839], [6.707, -0.021, 19.07], [6.704, 5.223, 21.013], [2.551, 5.227, 24.633], [1.182, 1.727, 23.152], [10.244, 8.727, 24.684], [5.317, -0.022, 22.866], [3.961, 8.728, 20.833], [5.406, 1.729, 19.39], [6.692, 8.727, 21.006], [10.566, 6.977, 22.87], [2.845, -0.021, 20.532], [5.318, 6.976, 22.871], [7.603, 7.896, 15.941], [10.567, 3.478, 22.868], [10.728, 8.865, 19.284], [2.551, 1.727, 24.626], [10.449, 5.851, 17.178], [9.098, 3.475, 24.261], [6.435, 1.727, 23.162], [8.082, 3.48, 20.509], [10.244, 5.226, 24.684], [8.044, 6.984, 20.547], [4.249, -0.022, 19.009], [5.317, 3.476, 22.87], [2.593, -0.026, 22.67], [9.212, 1.727, 20.864], [1.183, 5.228, 23.158], [2.552, 8.73, 24.631], [3.845, 3.474, 24.258], [7.802, 1.729, 24.64], [7.845, 3.472, 22.677], [1.45, 1.733, 21.01], [2.847, 3.477, 20.539], [10.741, 5.084, 19.271], [7.845, -0.018, 22.677], [1.468, 0.024, 19.03], [7.844, 6.976, 22.676], [4.992, 8.726, 24.682], [3.845, -0.025, 24.256], [6.688, 1.733, 20.985], [6.432, 5.225, 23.16], [6.702, 3.486, 19.063], [3.846, 6.975, 24.259], [7.802, 8.73, 24.631], [4.244, 3.477, 19.022], [2.595, 3.478, 22.672], [1.444, 8.797, 20.978], [9.097, 6.976, 24.26], [10.246, 1.725, 24.681], [10.566, -0.024, 22.866], [1.328, 6.965, 19.21], [1.472, 3.441, 19.021], [4.993, 1.724, 24.684], [9.49, 0.055, 18.983], [3.982, 1.724, 20.826], [5.382, 8.737, 19.411], [7.802, 5.228, 24.633], [9.222, 8.675, 20.658], [9.221, 5.296, 20.609], [2.595, 6.976, 22.676], [1.182, 8.727, 23.156], [9.098, -0.024, 24.26], [1.653, 9.073, 14.803], [9.352, 7.08, 18.648], [5.664, 9.792, 14.561], [5.051, 2.245, 15.279], [10.542, 8.131, 17.139], [1.176, 8.136, 14.297], [10.086, 5.03, 14.361], [2.148, -0.479, 15.274], [9.496, 3.389, 18.979], [5.194, 5.375, 17.017], [1.854, 6.601, 11.714], [6.666, 8.257, 16.502], [8.821, 0.964, 14.797], [5.688, 8.616, 17.042], [4.341, 5.922, 16.432], [5.349, 1.512, 14.132], [4.315, -0.036, 12.917], [0.628, 4.54, 14.202], [8.265, 1.964, 14.551], [5.133, 0.156, 13.95], [3.542, 6.44, 15.794], [4.618, 3.438, 14.854], [9.034, 5.498, 14.483], [10.113, 7.017, 17.547]]}, "run_times": ["melt and quench of 2 cells with the learned potential PET-MAD, 64 runs (168 atoms): 2,936 to 5,599 s each on 4 vCPUs (AMD EPYC).", "r²SCAN relaxation, 125 runs (168 atoms): 223 to 1,000 s each on 16 vCPUs (AMD EPYC, Intel Xeon).", "HSE06 single point, 3 runs (168 atoms): 396 to 629 s each on 16 vCPUs (AMD EPYC).", "r²SCAN relaxation (168 atoms): 431 s on 16 vCPUs (AMD EPYC)."]}